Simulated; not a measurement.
{"formula": "ScPd2Au8", "space_group": "C2/m", "property": "Mössbauer parameters", "of": {"nucleus": "197Au"}, "method": {"name": "r²SCAN", "program": "dft", "known_error": "Those of linear gold(I) were 11 to 38% too small, and those of square-planar gold(III) up to 1.9 mm/s off, most of all where the measured one is near zero."}, "notes": ["Spin–orbit coupling is left out, which can move the gradients at and beside Au. In our tests it moved some heavy elements' by next to nothing, and Bi's in Bi₂Se₃ by over half."], "structure": {"cell": {"a": 14.797, "b": 4.068, "c": 6.474, "beta": 104.8}, "sites": [["Sc", "2a", 0, 0, 0], ["Pd", "4i", 0.2752, 0, 0.3674], ["Au", "4i", 0.094, 0, 0.45], ["Au", "4i", 0.1819, 0, 0.9119], ["Au", "4i", 0.362, 0, 0.8143], ["Au", "4i", 0.4532, 0, 0.2714]], "relaxed_in": "r²SCAN", "starting_structure": "a calculated one from the Alexandria database"}, "values": {"sites": {"Au1": {"isomer_shift_mm_per_s": null, "quadrupole_splitting_mm_per_s": 0.82, "Vzz_1e21_V_per_m2": 7.67, "asymmetry": 0.29, "Vzz_axis": "along its bonds to Au and Sc"}, "Au2": {"isomer_shift_mm_per_s": null, "quadrupole_splitting_mm_per_s": 0.89, "Vzz_1e21_V_per_m2": 8.34, "asymmetry": 0.08, "Vzz_axis": "along its bonds to Au and Sc"}, "Au3": {"isomer_shift_mm_per_s": null, "quadrupole_splitting_mm_per_s": -0.6, "Vzz_1e21_V_per_m2": -5.52, "asymmetry": 0.34, "Vzz_axis": "at 46° to its shortest bond (to Au)"}, "Au4": {"isomer_shift_mm_per_s": null, "quadrupole_splitting_mm_per_s": -0.92, "Vzz_1e21_V_per_m2": -8.54, "asymmetry": 0.27, "Vzz_axis": "at 39° to its shortest bond (to Pd)"}}}, "ground_state": {"method": "r²SCAN", "program": "dft", "energy_above_hull_meV_per_atom": 23, "magnetic_order": "none"}, "notes_on_the_results": {"notes": ["The parameters are for atoms at rest. Velocities are for the γ ray of 77.3 keV. The splitting has the sign of eQVzz, for the ground level's tabulated quadrupole moment Q of +547 mb (Stone, IAEA, INDC(NDS)-0833, 2021). A site's number counts its element's sites in the structure's order.", "At Au1 the isomer shift comes out as +0.54 mm/s.", "At Au2 the isomer shift comes out as +0.53 mm/s.", "At Au3 the isomer shift comes out as +1.17 mm/s.", "At Au4 the isomer shift comes out as +1.30 mm/s.", "By Löwdin's projections in the DFT code, Au1's d orbitals hold 9.74 electrons, and dxy + dx²−y² − (dxz + dyz)/2 − dz² is +0.03, with z along the axis of Vzz; Au2's d orbitals hold 9.73 electrons, and dxy + dx²−y² − (dxz + dyz)/2 − dz² is +0.04, with z along the axis of Vzz; Au4's d orbitals hold 9.70 electrons, and dxy + dx²−y² − (dxz + dyz)/2 − dz² is −0.02, with z along the axis of Vzz. These counts move charge from anions to cations, so they compare only between sites with like neighbours, and to about 0.03 electron. A positive imbalance makes Vzz more positive, but uneven p orbitals, which aren't counted, often outweigh it.", "The isomer shift is against a source in Pt, from the density at the nucleus by a straight line that is fitted to the measured shifts of 12 sites. It misses those by nearly a fifth of their range, so the shift isn't given as a value."]}, "run_times": {"this_property": ["r²SCAN single point with electric field gradients (11 atoms, 1,080 k-points): 88 s on 16 vCPUs (Intel Xeon).", "r²SCAN single point with electric field gradients on a coarser k-mesh as a check (11 atoms, 540 k-points): 93 s on 4 vCPUs (Intel Xeon).", "r²SCAN single point (11 atoms, 540 k-points): 20 s on 16 vCPUs (AMD EPYC).", "Together these used 35 vCPU-minutes."]}}